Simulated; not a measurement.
{"formula": "PoS", "space_group": "P1", "property": "orbital make-up of the electronic states", "method": {"name": "r²SCAN+rVV10, with Löwdin's projections of the states", "program": "our DFT code", "known_error": "In our tests on 61 crystals, our DFT code and VASP agreed within 0.05 eV on a centre and 1 point on a share nine times in ten, but another choice of orbitals often changes a share by 10 to 60% of itself, and typically moves a centre by 0.1 eV, or by 0.3 for an early metal's d and 0.7 for a metal's p."}, "notes": ["Our DFT code projects the states on free atoms' orbitals, made orthogonal by Löwdin's method, and our own script averages over energy, so counts and shares are approximate.", "A shell's centre is the mean energy of the middle 80% of its filled states, over all its element's atoms, and its marks are the means around their 10% and 90% points. Its count includes its share of the bonds, so a formally empty shell has one too.", "Energies are from the valence-band top, and states are counted down to −17 eV. A shell may have gaps between its marks, so its centre is a mean and needn't be a level. Weight in a distant band can pull a mark far out, and the centre too.", "The shares of the highest filled and the lowest empty state are means over any states that are degenerate with them. Those within 0.3 eV can differ, since a flatter band nearby can outweigh that state.", "The rest of the states lies in shells that aren't named, such as most elements' outer s, or in no orbital, as between the atoms.", "These states are calculated without spin–orbit coupling, which would split Po 6p, and could mix or swap the make-up of the band edges.", "The remaining notes are on the crystal's structure and ground state.", "Rough estimates, from structures that learned potentials relaxed, put some other structures of this formula higher, and DFT didn't calculate them.", "Nearly all the compounds of Po from which the hull is built are copies of like elements' compounds, so a missing competing phase is likelier than usual.", "The ground state's two gaps alone don't show whether spin–orbit coupling has inverted the bands.", "Without spin–orbit coupling, the gap in r²SCAN+rVV10 of a compound of Pb, Bi or Po can be far wider than the real one, as it is in PbTe and Bi₂Te₃.", "With spin–orbit coupling a gap in r²SCAN+rVV10 is usually too narrow, unless the bands are inverted, so it needn't be nearer the real one than the gap without."], "structure": {"cell": {"a": 4.104, "b": 4.424, "c": 10.712, "alpha": 88.86, "beta": 89.45, "gamma": 63.56}, "sites": [["Po", "1a", 0, 0, 0], ["Po", "1a", -0.0056, 0.984, 0.5287], ["Po", "1a", 0.6769, 0.6835, 0.3382], ["S", "1a", 0.4402, 0.2094, 0.6993], ["S", "1a", 0.4628, 0.1716, 0.1673], ["S", "1a", 0.6343, 0.8254, 0.8338]], "relaxed_in": "r²SCAN+rVV10", "starting_structure": "a guess, made by putting other elements into another crystal's structure, with its cell estimated from like compounds, by learned potentials and a fit to DFT's volumes"}, "values": {"filled_shells": {"Po 6p": {"electrons_per_atom": 3.7, "centre_eV": -2.86, "lower_mark_eV": -7.0, "upper_mark_eV": -0.6}, "S 3p": {"electrons_per_atom": 4.4, "centre_eV": -3.42, "lower_mark_eV": -7.0, "upper_mark_eV": -0.8}}, "shares_within_0.3_eV_of_the_valence_band_top_percent": {"Po 6p": 47, "S 3p": 47, "the rest": 6}, "shares_within_0.3_eV_of_the_conduction_band_bottom_percent": {"Po 6p": 68, "S 3p": 19, "the rest": 13}, "shares_of_the_highest_filled_state_percent": {"S 3p": 69, "Po 6p": 25, "the rest": 6}, "shares_of_the_lowest_empty_state_percent": {"Po 6p": 71, "S 3p": 15, "the rest": 14}}, "ground_state": {"method": "r²SCAN+rVV10", "program": "our DFT code", "energy_above_hull_meV_per_atom": 7, "magnetic_order": "none"}, "run_times": {"this_property": ["Our DFT code, r²SCAN+rVV10 single point with density of states (6 atoms, 192 k-points, 1,260-point k-mesh for the density of states): 72 s on 16 vCPUs (Intel Xeon)."]}}